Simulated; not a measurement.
{"formula": "Ba3ZnRu2O9", "space_group": "P-3m1", "property": "lattice thermal conductivity", "of": {"temperature_K": 600}, "method": {"name": "the phonons' Boltzmann equation with three-phonon, four-phonon and isotope scattering but none by spins, and wave-like tunnelling between branches, on forces from r²SCAN", "program": "The DFT code, phono3py 4.13 and FourPhonon 1.3, with our own scripts for the force constants", "known_error": "In our test of r²SCAN near 300 K on 7 crystals with such strongly damped phonons, it was typically a factor of 1.4 from the measured value, and mostly too low. None of those was a metal or a magnet, or held hydrogen."}, "notes": ["The crystal is taken as perfectly ordered, and any mixing of its elements on one kind of site, as in a solid solution, would usually lower the conductivity, and greatly if their masses differ widely.", "The conductivity is a mean over directions, for the perfect lattice as it is at 0 K, whether or not that survives to this temperature.", "The force constants were fitted to the forces in 84 randomly displaced supercells, with Born charges found by perturbation theory with PBEsol+U, on the crystal as relaxed in that, with a U of 3.5 eV on Ru.", "The forces are those of the antiferromagnetic state that was calculated, at 0 K. Heat that the spins carry is left out, and so is their scattering of phonons. That scattering would lower the lattice's part, above all where the spins are disordered. In our test at 300 K, MnF₂, MnO and MnTe, and NiO and Fe₂O₃ with a U, came out at 0.7 to 1.4 times their measured conductivities, but Cr₂O₃ at 3.4 times.", "The strongest bonds set the cubic forces' share, which says little of a loosely held atom.", "The carriers' medians are weighted by the heat that each mode carries, and that of the free path needn't be the product of the other two. These medians follow whichever modes still carry the heat, so more scattering can raise them.", "Branches are counted from the lowest at each wavevector.", "The phonons' mesh has 567 wavevectors, and a listed mode's share of the heat is that of all its equivalent wavevectors together. The modes nearest Γ also stand for the longer waves that the mesh misses, so their shares, and those of the lowest frequencies, depend on the mesh.", "Tunnelling between branches is in the conductivity, and is left out of the shares of the heat and of the medians.", "An element's sites are numbered in the order in which the structure lists them.", "The heat capacity and the diffusivity too are the vibrations' alone.", "Wavevectors q are in the reciprocal axes of the conventional cell.", "The remaining notes are on the crystal's structure and ground state.", "r²SCAN can choose the wrong magnetic order, or give one to a crystal that really has none."], "caution": "Some of these results are doubtful; see the notes after them.", "values": {"conductivity_W_per_m_K": 2.3, "conductivity_by_axis_W_per_m_K": {"a": 2.4, "b": 2.4, "c": 2.2}, "isotopically_pure_conductivity_W_per_m_K": 2.3, "conductivity_in_100_nm_grains_W_per_m_K": 2.0, "conductivity_by_axis_within_one_100_nm_grain_W_per_m_K": {"a": 2.1, "b": 2.1, "c": 1.9}, "frequency_below_which_heat_is_carried_in_100_nm_grains_cm-1": {"50%": 81, "90%": 306}, "percent_of_heat_by_the_lowest_three_branches_in_100_nm_grains": 62, "lattice_thermal_diffusivity_mm2_per_s": 0.77, "isochoric_heat_capacity_MJ_per_m3_K": 3.0, "heat_carriers": {"median_free_path_nm": 9.3, "median_speed_km_per_s": 2.9, "median_lifetime_ps": 2.8, "percent_of_heat_capacity_that_carries_half_the_heat": 0.88}, "frequency_below_which_heat_is_carried_cm-1": {"50%": 69, "90%": 249}, "percent_of_heat_by_frequency_cm-1": {"0 to 50": 34, "50 to 100": 35, "100 to 150": 9, "150 to 200": 9, "200 to 250": 3, "250 to 300": 1, "300 to 350": 2, "350 to 400": 1, "400 to 450": 1, "over 450": 5}, "percent_of_heat_by_branch": {"1": 17, "2": 26, "3": 25, "4": 2, "5": 2, "6": 1, "7 to 45": 27}, "modes_that_carry_the_most_heat": [{"branch": 3, "at": "q = (1/9, 0, 0)", "equivalent_wavevectors": 6, "frequency_cm-1": 45, "speed_km_per_s": 5.9, "lifetime_ps": 9.4, "percent_of_heat": 7.6}, {"branch": 3, "at": "q = (0, 0, 1/7)", "equivalent_wavevectors": 2, "frequency_cm-1": 42, "speed_km_per_s": 6.0, "lifetime_ps": 14, "percent_of_heat": 3.8}, {"branch": 3, "at": "q = (1/9, 0, 1/7)", "equivalent_wavevectors": 6, "frequency_cm-1": 60, "speed_km_per_s": 5.6, "lifetime_ps": 5.8, "percent_of_heat": 3.5}, {"branch": 2, "at": "q = (1/9, 0, 0)", "equivalent_wavevectors": 6, "frequency_cm-1": 25, "speed_km_per_s": 3.4, "lifetime_ps": 13, "percent_of_heat": 3.3}, {"branch": 2, "at": "q = (0, 1/9, 1/7)", "equivalent_wavevectors": 6, "frequency_cm-1": 36, "speed_km_per_s": 3.5, "lifetime_ps": 13, "percent_of_heat": 3.0}, {"branch": 1, "at": "q = (0, 1/9, 1/7)", "equivalent_wavevectors": 6, "frequency_cm-1": 36, "speed_km_per_s": 3.4, "lifetime_ps": 13, "percent_of_heat": 2.9}, {"branch": 2, "at": "q = (1/9, 0, 1/7)", "equivalent_wavevectors": 6, "frequency_cm-1": 35, "speed_km_per_s": 3.5, "lifetime_ps": 10.0, "percent_of_heat": 2.3}, {"branch": 3, "at": "q = (1/9, 1/9, 1/7)", "equivalent_wavevectors": 12, "frequency_cm-1": 83, "speed_km_per_s": 4.8, "lifetime_ps": 2.8, "percent_of_heat": 2.1}], "heat_capacity_weighted_anharmonic_linewidth_percent_of_frequency": 4.8, "cubic_forces_at_classical_thermal_displacements_percent_of_harmonic": 23, "four_phonon_percent_of_heat_carrying_phonons_scattering": 13, "tunnelling_percent_of_conductivity": 23}, "structure": {"cell": {"a": 5.697, "c": 6.983}, "sites": [["Ba", "1a", 0, 0, 0], ["Ba", "2d", "1/3", "2/3", 0.3358], ["Zn", "1b", 0, 0, 0.5], ["Ru", "2d", "1/3", "2/3", 0.8307], ["O", "3e", 0.5, 0, 0], ["O", "6i", 0.1733, 0.8267, 0.6762]], "relaxed_in": "r²SCAN", "starting_structure": "a calculated one from the Alexandria database"}, "ground_state": {"method": "r²SCAN", "program": "dft", "energy_above_hull_meV_per_atom": 10, "magnetic_order": "antiferromagnetic"}, "notes_on_the_results": {"notes": ["The conductivity would be 13% higher without four-phonon scattering, and 1% higher in the relaxation-time approximation.", "Our own correction for the longest sound waves, which phono3py's mesh samples poorly, gives 10% of the conductivity.", "The grains' walls are taken to scatter every phonon. The conductivity in grains includes 0.54 W/(m K) of tunnelling, which was calculated again with the walls' scattering added to the modes' widths. The values by axis within one grain include tunnelling.", "Tunnelling isn't calculated again for the mean values without four-phonon scattering and with one isotope of each element, but is held at 0.54 W/(m K).", "By the fitted force constants, the lowest optical mode at Γ is 109 cm⁻¹, moving the atoms mostly along c, with 87% of its kinetic energy on Ba (59% on Ba1 and 28% on Ba2) and 10% on Zn; and the lowest mode of the waves that double the cell, at A, is 61 cm⁻¹, moving the atoms mostly perpendicular to c, with 55% of its kinetic energy on Ba (35% on Ba1 and 20% on Ba2), 28% on Ru and 18% on O. A mode can be low because its atoms are heavy, so these shares needn't show which atom is held most loosely.", "At 600 K its phonons are strongly damped. Heat then also shifts their frequencies, which is left out, and can change the value by a third or more.", "A separate calculation of its harmonic spectrum, by frozen waves, found no imaginary mode at its own wavevectors.", "The remaining notes are on the crystal's structure and ground state.", "The crystal lies 10 meV per atom above another structure of this formula, one from the Materials Project in space group P6_3/mmc.", "Without a U, the gap in r²SCAN of a compound with moments on an open d shell can be several times too narrow.", "The ground state leaves out spin–orbit coupling, which is strong on Ru, and can change or remove the moments, and with them the order and any gap."]}, "run_times": {"this_property": ["Drawing of randomly displaced supercells: 1 s on 4 vCPUs (AMD EPYC).", "r²SCAN single point, 88 runs (spin-polarised): from 13 s (45 atoms, 2×2×2 k-mesh) to 1.8 min (75 atoms, 18 k-points) on 16 vCPUs (Intel Xeon), summing to 54 min.", "PBEsol+U single point, 2 runs (15 atoms, spin-polarised): 28 s (4×4×4 k-mesh) and 53 s (243 k-points) on 4 vCPUs (Intel Xeon).", "PBEsol+U relaxation (15 atoms, 4×4×4 k-mesh, spin-polarised, 5 steps): 46 s on 4 vCPUs (Intel Xeon).", "PBEsol+U single point with band energies (15 atoms, 243 k-points, bands at 40 k-points, spin-polarised): 21 s on 16 vCPUs (Intel Xeon).", "PBEsol+U single point with band energies (15 atoms, 243 k-points, bands at 12 k-points, spin-polarised): 71 s on 4 vCPUs (Intel Xeon).", "PBEsol+U DFPT permittivity and Born charges with their ground state (15 atoms, 144 k-points, further k-points of its own for the field's response, spin-polarised): 54 s on 16 vCPUs (Intel Xeon).", "phono3py and FourPhonon, phonon Boltzmann transport with three-phonon scattering and randomly sampled four-phonon processes, after a fit of force constants to given forces (15 atoms, 567 three-phonon q-points): 4.4 min on 16 vCPUs (AMD EPYC).", "Together these used 16 vCPU-hours."]}}